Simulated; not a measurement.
{"formula": "YScNiPt", "space_group": "F-43m", "property": "orbital make-up of the electronic states", "method": {"name": "r²SCAN, with Löwdin's projections of the states", "program": "our DFT code", "known_error": "In our tests on 61 crystals, our DFT code and VASP agreed within 0.05 eV on a centre and 1 point on a share nine times in ten, but another choice of orbitals often changes a share by 10 to 60% of itself, and typically moves a centre by 0.1 eV, or by 0.3 for an early metal's d and 0.7 for a metal's p."}, "notes": ["Our DFT code projects the states on free atoms' orbitals, made orthogonal by Löwdin's method, and our own script averages over energy, so counts and shares are approximate.", "A shell's centre is the mean energy of the middle 80% of its filled states, over all its element's atoms, and its marks are the means around their 10% and 90% points. Its count includes its share of the bonds, so a formally empty shell has one too.", "Energies are from the Fermi level, and states are counted down to −12 eV, or −17 for Y 4d and Sc 3d. A shell may have gaps between its marks, so its centre is a mean and needn't be a level. Weight in a distant band can pull a mark far out, and the centre too.", "Densities of states are of both spins, and are converged to about 5%, except beside narrow peaks and in dips. Those at the Fermi level are averaged over about 0.1 eV, so beside a steep edge they take in its tail.", "The rest of the states lies in shells that aren't named, such as most elements' outer s, or in no orbital, as between the atoms. Most metals' empty p shells aren't projected on, so their neighbours' counts and shares take in part of that weight.", "The d shells of Y and Sc are wide enough to take in part of the neighbours' states, so their weight in the filled states and at the Fermi level can be too high.", "These states are calculated without spin–orbit coupling, which would split Pt 5d."], "structure": {"cell": {"a": 6.668}, "sites": [["Y", "4a", 0, 0, 0], ["Sc", "4b", 0.5, 0.5, 0.5], ["Ni", "4c", 0.25, 0.25, 0.25], ["Pt", "4d", 0.75, 0.75, 0.75]], "relaxed_in": "r²SCAN", "starting_structure": "a calculated one from the Alexandria database"}, "values": {"filled_shells": {"Y 4d": {"electrons_per_atom": 2.3, "centre_eV": -2.81, "lower_mark_eV": -4.7, "upper_mark_eV": -0.5}, "Sc 3d": {"electrons_per_atom": 1.8, "centre_eV": -2.42, "lower_mark_eV": -4.5, "upper_mark_eV": -0.4}, "Ni 3d": {"electrons_per_atom": 8.9, "centre_eV": -1.72, "lower_mark_eV": -2.3, "upper_mark_eV": -1.0}, "Pt 5d": {"electrons_per_atom": 9.0, "centre_eV": -3.91, "lower_mark_eV": -4.5, "upper_mark_eV": -2.7}}, "states_at_the_fermi_level_per_eV_per_atom": 0.61, "mean_states_per_eV_per_atom_in_ranges_from_the_fermi_level": {"−1.5 to 0 eV": 0.63, "−0.3 to 0 eV": 0.6, "0 to 0.3 eV": 0.62, "0 to 1.5 eV": 0.94}, "shares_at_the_fermi_level_percent": {"Ni 3d": 23, "Sc 3d": 22, "Y 4d": 22, "Pt 5d": 8, "the rest": 25}, "states_at_the_fermi_level_per_eV_per_atom_of_its_element": {"Y 4d": 0.54, "Sc 3d": 0.55, "Ni 3d": 0.55, "Pt 5d": 0.2}}, "ground_state": {"method": "r²SCAN", "program": "our DFT code", "energy_above_hull_meV_per_atom": 103, "magnetic_order": "none"}, "notes_on_the_results": {"notes": ["Within 1.5 eV of the Fermi level the density of states, per eV and atom and averaged over about 0.1 eV, is highest (1.61) at +1.45 eV. Within 1.5 eV of the Fermi level it is lowest (0.53) at −0.90 eV."]}, "run_times": {"this_property": ["Our DFT code, r²SCAN single point with density of states (4 atoms, 9×9×9 k-mesh, 17×17×17 k-mesh for the density of states): 22 s on 4 vCPUs (AMD EPYC)."]}}